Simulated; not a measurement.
{"series": "H that takes the H off one passivated site (at H126, a dangling bond on Si, backed by three Si) in a stack of HfSiO₄ on Si(001), by that H", "what_changes": "that H", "about": "These values are gathered from the members' own records, and the series may have further members that aren't given here. A pair of members is compared in the methods that have both. The methods disagree on it if two put it in opposite orders, each by more than any stated margin, and it's otherwise too close to tell if one is within that margin. Signs are counted likewise. A percentage is null where the mean size is within the margin. Agreement between methods doesn't show that they're right.", "quantities": [{"quantity": "the barrier from the start, in eV", "methods_and_checks": ["Plane-wave PAW DFT, with waves that fade out about a cutoff of 510 eV and end at 561, the one k-point (¼, ¼, ¼) and 0.01 eV of Gaussian smearing. A learned potential proposed each route, and r²SCAN and HSE06 each relaxed its ends and its elastic band, unless a member's note says otherwise. The other hybrids are single points on HSE06's path, and the other functionals on r²SCAN's. Each member has its own lowest route, so the partner atoms can differ, as well as what the series changes. A route has a start and an end. Each is this route's own local minimum, with the reactants or the products side by side, and their lowest form can lie well under it. A site alone was relaxed once from the clean stack's structure, with no search for lower forms. Against 10 measured activation energies of H₂'s reaction with dangling bonds and of the H's loss, with zero-point terms, HSE06 was 0.35 eV off on average (16% of their size). That missed our marks, but beat predicting no change between like cases. The others' mean misses were: HISS 0.36 eV (17%), r²SCAN 0.39 eV (18%). At the Si and Ge of a channel, its barriers counted from H₂ in the gas were on average 0.33 eV too low (21%), and its energies to free an H atom 0.48 eV too high (18%). Some of the measured barriers count from H₂ dissolved in the oxide, which could move that first error by 0.1 eV (6%) either way. Those are all in Si, SiGe, SiC or SiO₂, and no other material's, passivant's or step's energy was checked. "], "members": [{"member": "H in a bond of the channel, with the charge +1", "note": "The step is Si–H + H in a bond of the channel → bare Si + H₂, in a cell of charge +1. In HSE06 and r²SCAN the end's H₂ is stretched, so it is bound to the site and not free.", "HSE06": 0.74, "HISS": 0.88, "r²SCAN": 0.73}, {"member": "H in a bond of the channel, with the charge −1", "note": "The step is Si–H + H in a bond of the channel → bare Si + H₂, in a cell of charge −1. In HSE06 and r²SCAN H236 starts on Si14 alone, and not midway in a bond.", "HSE06": 1.34, "HISS": 1.59, "r²SCAN": 1.21}, {"member": "a proton on an anion", "note": "The step is Si–H + H on an anion → bare Si + H₂, in a cell of charge +1. In HSE06 and r²SCAN the end's H₂ is stretched, so it is bound to the site and not free. In r²SCAN the end lies under 0.03 eV below the top, and so is hardly a minimum. In r²SCAN another route's start, with the reactants placed otherwise, lies 0.24 eV under this one's, so the barrier from there is that much higher.", "HSE06": 1.2, "HISS": 1.31, "r²SCAN": 1.08}], "agreement": {"margin": 0.05, "all methods": {"on_each_member's_sign": {"agree": 3, "disagree": 0}, "on_each_pair's_order": {"agree": 3, "disagree": 0}}, "HISS against HSE06": {"on_each_member's_sign": {"agree": 3, "disagree": 0}, "on_each_pair's_order": {"agree": 3, "disagree": 0}, "mean_difference": 0.167, "mean_absolute_difference_as_percent_of_the_mean_size": 15.2, "mean_absolute_difference_in_changes_between_members_as_percent_of_their_mean_size": 23.3}, "r²SCAN against HSE06": {"on_each_member's_sign": {"agree": 3, "disagree": 0}, "on_each_pair's_order": {"agree": 3, "disagree": 0}, "mean_difference": -0.0867, "mean_absolute_difference_as_percent_of_the_mean_size": 7.9, "mean_absolute_difference_in_changes_between_members_as_percent_of_their_mean_size": 20.0}}}, {"quantity": "the reverse barrier, in eV", "methods_and_checks": ["Plane-wave PAW DFT, with waves that fade out about a cutoff of 510 eV and end at 561, the one k-point (¼, ¼, ¼) and 0.01 eV of Gaussian smearing. A learned potential proposed each route, and r²SCAN and HSE06 each relaxed its ends and its elastic band, unless a member's note says otherwise. The other hybrids are single points on HSE06's path, and the other functionals on r²SCAN's. Each member has its own lowest route, so the partner atoms can differ, as well as what the series changes. A route has a start and an end. Each is this route's own local minimum, with the reactants or the products side by side, and their lowest form can lie well under it. A site alone was relaxed once from the clean stack's structure, with no search for lower forms. Against 10 measured activation energies of H₂'s reaction with dangling bonds and of the H's loss, with zero-point terms, HSE06 was 0.35 eV off on average (16% of their size). That missed our marks, but beat predicting no change between like cases. The others' mean misses were: HISS 0.36 eV (17%), r²SCAN 0.39 eV (18%). At the Si and Ge of a channel, its barriers counted from H₂ in the gas were on average 0.33 eV too low (21%), and its energies to free an H atom 0.48 eV too high (18%). Some of the measured barriers count from H₂ dissolved in the oxide, which could move that first error by 0.1 eV (6%) either way. Those are all in Si, SiGe, SiC or SiO₂, and no other material's, passivant's or step's energy was checked. "], "members": [{"member": "H in a bond of the channel, with the charge +1", "note": "The step is Si–H + H in a bond of the channel → bare Si + H₂, in a cell of charge +1. In HSE06 and r²SCAN the end's H₂ is stretched, so it is bound to the site and not free.", "HSE06": 0.55, "HISS": 0.62, "r²SCAN": 0.51}, {"member": "H in a bond of the channel, with the charge −1", "note": "The step is Si–H + H in a bond of the channel → bare Si + H₂, in a cell of charge −1. In HSE06 and r²SCAN H236 starts on Si14 alone, and not midway in a bond.", "HSE06": 1.0, "HISS": 1.15, "r²SCAN": 0.94}, {"member": "a proton on an anion", "note": "The step is Si–H + H on an anion → bare Si + H₂, in a cell of charge +1. In HSE06 and r²SCAN the end's H₂ is stretched, so it is bound to the site and not free. In r²SCAN the end lies under 0.03 eV below the top, and so is hardly a minimum. In r²SCAN another route's start, with the reactants placed otherwise, lies 0.24 eV under this one's, so the barrier from there is that much higher.", "HSE06": 0.06, "HISS": 0.09, "r²SCAN": 0.03}], "agreement": {"margin": 0.05, "all methods": {"on_each_member's_sign": {"agree": 2, "disagree": 0, "too_close_to_tell": 1}, "on_each_pair's_order": {"agree": 3, "disagree": 0}}, "HISS against HSE06": {"on_each_member's_sign": {"agree": 3, "disagree": 0}, "on_each_pair's_order": {"agree": 3, "disagree": 0}, "mean_difference": 0.0833, "mean_absolute_difference_as_percent_of_the_mean_size": 15.5, "mean_absolute_difference_in_changes_between_members_as_percent_of_their_mean_size": 12.8}, "r²SCAN against HSE06": {"on_each_member's_sign": {"agree": 2, "disagree": 0, "too_close_to_tell": 1}, "on_each_pair's_order": {"agree": 3, "disagree": 0}, "mean_difference": -0.0433, "mean_absolute_difference_as_percent_of_the_mean_size": 8.1, "mean_absolute_difference_in_changes_between_members_as_percent_of_their_mean_size": 3.2}}}, {"quantity": "the reaction energy, in eV", "methods_and_checks": ["Plane-wave PAW DFT, with waves that fade out about a cutoff of 510 eV and end at 561, the one k-point (¼, ¼, ¼) and 0.01 eV of Gaussian smearing. A learned potential proposed each route, and r²SCAN and HSE06 each relaxed its ends and its elastic band, unless a member's note says otherwise. The other hybrids are single points on HSE06's path, and the other functionals on r²SCAN's. Each member has its own lowest route, so the partner atoms can differ, as well as what the series changes. A route has a start and an end. Each is this route's own local minimum, with the reactants or the products side by side, and their lowest form can lie well under it. A site alone was relaxed once from the clean stack's structure, with no search for lower forms. Against 10 measured activation energies of H₂'s reaction with dangling bonds and of the H's loss, with zero-point terms, HSE06 was 0.35 eV off on average (16% of their size). That missed our marks, but beat predicting no change between like cases. The others' mean misses were: HISS 0.36 eV (17%), r²SCAN 0.39 eV (18%). At the Si and Ge of a channel, its barriers counted from H₂ in the gas were on average 0.33 eV too low (21%), and its energies to free an H atom 0.48 eV too high (18%). Some of the measured barriers count from H₂ dissolved in the oxide, which could move that first error by 0.1 eV (6%) either way. Those are all in Si, SiGe, SiC or SiO₂, and no other material's, passivant's or step's energy was checked. "], "members": [{"member": "H in a bond of the channel, with the charge +1", "note": "The step is Si–H + H in a bond of the channel → bare Si + H₂, in a cell of charge +1. In HSE06 and r²SCAN the end's H₂ is stretched, so it is bound to the site and not free.", "HSE06": 0.19, "HISS": 0.26, "r²SCAN": 0.22}, {"member": "H in a bond of the channel, with the charge −1", "note": "The step is Si–H + H in a bond of the channel → bare Si + H₂, in a cell of charge −1. In HSE06 and r²SCAN H236 starts on Si14 alone, and not midway in a bond.", "HSE06": 0.34, "HISS": 0.44, "r²SCAN": 0.28}, {"member": "a proton on an anion", "note": "The step is Si–H + H on an anion → bare Si + H₂, in a cell of charge +1. In HSE06 and r²SCAN the end's H₂ is stretched, so it is bound to the site and not free. In r²SCAN the end lies under 0.03 eV below the top, and so is hardly a minimum. In r²SCAN another route's start, with the reactants placed otherwise, lies 0.24 eV under this one's, so the barrier from there is that much higher.", "HSE06": 1.14, "HISS": 1.22, "r²SCAN": 1.05}], "agreement": {"margin": 0.05, "all methods": {"on_each_member's_sign": {"agree": 3, "disagree": 0}, "on_each_pair's_order": {"agree": 3, "disagree": 0}}, "HISS against HSE06": {"on_each_member's_sign": {"agree": 3, "disagree": 0}, "on_each_pair's_order": {"agree": 3, "disagree": 0}, "mean_difference": 0.0833, "mean_absolute_difference_as_percent_of_the_mean_size": 15.0, "mean_absolute_difference_in_changes_between_members_as_percent_of_their_mean_size": 3.2}, "r²SCAN against HSE06": {"on_each_member's_sign": {"agree": 3, "disagree": 0}, "on_each_pair's_order": {"agree": 3, "disagree": 0}, "mean_difference": -0.04, "mean_absolute_difference_as_percent_of_the_mean_size": 10.8, "mean_absolute_difference_in_changes_between_members_as_percent_of_their_mean_size": 12.6}}}]}